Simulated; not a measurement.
{"formula": "Au5Ge", "space_group": "C2", "property": "orbital make-up of the electronic states", "method": {"name": "r²SCAN, with Löwdin's projections of the states", "program": "our DFT code", "known_error": "In our tests on 61 crystals, our DFT code and VASP agreed within 0.05 eV on a centre and 1 point on a share nine times in ten, but another choice of orbitals often changes a share by 10 to 60% of itself, and typically moves a centre by 0.1 eV, or by 0.3 for an early metal's d and 0.7 for a metal's p."}, "notes": ["Our DFT code projects the states on free atoms' orbitals, made orthogonal by Löwdin's method, and our own script averages over energy, so counts and shares are approximate.", "A shell's centre is the mean energy of the middle 80% of its filled states, over all its element's atoms, and its marks are the means around their 10% and 90% points. Its count includes its share of the bonds, so a formally empty shell has one too.", "Energies are from the Fermi level, and states are counted down to −12 eV, or −17 for Ge 4s and Ge 4p. A shell may have gaps between its marks, so its centre is a mean and needn't be a level. Weight in a distant band can pull a mark far out, and the centre too.", "Densities of states are of both spins, and are converged to about 5%, except beside narrow peaks and in dips. Those at the Fermi level are averaged over about 0.1 eV, so beside a steep edge they take in its tail.", "These states are calculated without spin–orbit coupling, which would split Au 5d."], "caution": "Some of these results are doubtful; see the notes after them.", "structure": {"cell": {"a": 8.644, "b": 5.071, "c": 5.615, "beta": 120.73}, "sites": [["Au", "2a", 0, 0, 0], ["Au", "4c", 0.167, 0.5028, 1.0016], ["Au", "4c", 0.1705, 0.6667, 0.5065], ["Ge", "2b", 0, 0.1918, 0.5]], "relaxed_in": "r²SCAN", "starting_structure": "a calculated one from the Alexandria database"}, "values": {"filled_shells": {"Au 5d": {"electrons_per_atom": 9.7, "centre_eV": -4.48, "lower_mark_eV": -6.4, "upper_mark_eV": -2.6}, "Ge 4s": {"electrons_per_atom": 1.8, "centre_eV": -8.1, "lower_mark_eV": -10.7, "upper_mark_eV": -1.7}, "Ge 4p": {"electrons_per_atom": 2.8, "centre_eV": -4.3, "lower_mark_eV": -7.4, "upper_mark_eV": -0.6}}, "states_at_the_fermi_level_per_eV_per_atom": 0.27, "mean_states_per_eV_per_atom_in_ranges_from_the_fermi_level": {"−1.5 to 0 eV": 0.31, "−0.3 to 0 eV": 0.29, "0 to 0.3 eV": 0.25, "0 to 1.5 eV": 0.3}, "shares_at_the_fermi_level_percent": {"Au 5d": 26, "Ge 4p": 26, "Ge 4s": 4, "the rest": 45}, "states_at_the_fermi_level_per_eV_per_atom_of_its_element": {"Au 5d": 0.085, "Ge 4s": 0.065, "Ge 4p": 0.42}}, "ground_state": {"method": "r²SCAN", "program": "our DFT code", "energy_above_hull_meV_per_atom": 86, "magnetic_order": "none"}, "notes_on_the_results": {"notes": ["Within 1.5 eV of the Fermi level the density of states, per eV and atom and averaged over about 0.1 eV, is highest (0.45) at +0.60 eV. Within 1.5 eV of the Fermi level it is lowest (0.24) at +0.25 eV.", "The rest of the states lies in shells that aren't named, such as most elements' outer s, or in no orbital, as between the atoms. At the Fermi level it is so large that the named shells are a poor description. Most metals' empty p shells aren't projected on, so their neighbours' counts and shares take in part of that weight."]}, "run_times": {"this_property": ["Our DFT code, r²SCAN single point with density of states (6 atoms, 648 k-points, 3,584-point k-mesh for the density of states): 52 s on 16 vCPUs (AMD EPYC)."]}}